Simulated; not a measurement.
{"series": "W in the voids of amorphous equal alloys of Zr", "what_changes": "the other metal", "about": "These values are gathered from the members' own records, and the series may have further members that aren't given here. A pair of members is compared in the methods that have both. The methods disagree on it if two put it in opposite orders, each by more than any stated margin, and it's otherwise too close to tell if one is within that margin. Signs are counted likewise. A percentage is null where the mean size is within the margin. Agreement between methods doesn't show that they're right.", "quantities": [{"quantity": "the mean solution energy of an extra atom that was put into a void, against its element, in eV", "methods_and_checks": ["Plane-wave PAW DFT, on paths that a learned potential proposed, in cells of 100 to 120 atoms that learned potentials quenched. The other methods are single points on them, and PBEsol's and RPBE's are scaled to their own volumes. This missed its check. In 16 scored cases in glasses of metals alone, the main method's mean barrier was on average 48% from the measured activation energy of diffusion (Hahn et al., 1987; Dörner and Mehrer, 1991; Sharma et al., 1994; Faupel et al., 2003; Rigoni et al., 2024), and too low in all, where our mark was 20%. So these single hops' barriers and rates shouldn't be taken for those of long-range diffusion. Changes between guests in one glass were off by a mean of 0.18 eV, or 65% of their measured size, and 8 of the 8 over 0.3 eV had the right sign. Ag's mean barrier in CuZr was 32% over a doubtful measurement that we had set aside beforehand. No solution energy was checked. Sites differ, so in nitrides and carbides a case's mean solution energy has a standard error of about 0.24 eV (34% of its typical size), and its mean barrier one of 0.23 eV (18%). In other hosts those are 0.16 eV (26%) and 0.18 eV (16%)."], "members": [{"member": "amorphous Ni₅₀Zr₅₀", "note": "In 4 of 6 places it took a host atom's site.", "r²SCAN": 1.19, "PBEsol": 1.1, "RPBE": 1.16}, {"member": "amorphous Cu₅₀Zr₅₀", "note": "In 2 of 6 places it took a host atom's site. Its record has doubts on 1 of 6 places.", "r²SCAN": 1.25, "PBEsol": 1.19, "RPBE": 1.15}, {"member": "amorphous Ru₅₀Zr₅₀", "note": "In 2 of 6 places it took a host atom's site. Its record has doubts on 1 of 6 places.", "r²SCAN": 1.13, "PBEsol": 0.97, "RPBE": 1.0}], "agreement": {"margin": 0.05, "all methods": {"on_each_member's_sign": {"agree": 3, "disagree": 0}, "on_each_pair's_order": {"agree": 2, "disagree": 0, "too_close_to_tell": 1}}, "PBEsol against r²SCAN": {"on_each_member's_sign": {"agree": 3, "disagree": 0}, "on_each_pair's_order": {"agree": 3, "disagree": 0}, "mean_difference": -0.103, "mean_absolute_difference_as_percent_of_the_mean_size": 8.7, "mean_absolute_difference_in_changes_between_members_as_percent_of_their_mean_size": 83.3}, "RPBE against r²SCAN": {"on_each_member's_sign": {"agree": 3, "disagree": 0}, "on_each_pair's_order": {"agree": 2, "disagree": 0, "too_close_to_tell": 1}, "mean_difference": -0.0867, "mean_absolute_difference_as_percent_of_the_mean_size": 7.3, "mean_absolute_difference_in_changes_between_members_as_percent_of_their_mean_size": 83.3}}}, {"quantity": "the mean barrier of the lowest single hop that was found from where it came to rest, in eV", "methods_and_checks": ["Plane-wave PAW DFT, on paths that a learned potential proposed, in cells of 100 to 120 atoms that learned potentials quenched. The other methods are single points on them, and PBEsol's and RPBE's are scaled to their own volumes. This missed its check. In 16 scored cases in glasses of metals alone, the main method's mean barrier was on average 48% from the measured activation energy of diffusion (Hahn et al., 1987; Dörner and Mehrer, 1991; Sharma et al., 1994; Faupel et al., 2003; Rigoni et al., 2024), and too low in all, where our mark was 20%. So these single hops' barriers and rates shouldn't be taken for those of long-range diffusion. Changes between guests in one glass were off by a mean of 0.18 eV, or 65% of their measured size, and 8 of the 8 over 0.3 eV had the right sign. Ag's mean barrier in CuZr was 32% over a doubtful measurement that we had set aside beforehand. No solution energy was checked. Sites differ, so in nitrides and carbides a case's mean solution energy has a standard error of about 0.24 eV (34% of its typical size), and its mean barrier one of 0.23 eV (18%). In other hosts those are 0.16 eV (26%) and 0.18 eV (16%)."], "members": [{"member": "amorphous Ni₅₀Zr₅₀", "note": "In 4 of 6 places it took a host atom's site.", "r²SCAN": 1.23, "PBEsol": 1.24, "RPBE": 1.13}, {"member": "amorphous Cu₅₀Zr₅₀", "note": "In 2 of 6 places it took a host atom's site. Its record has doubts on 1 of 6 places.", "r²SCAN": 0.91, "PBEsol": 0.93, "RPBE": 0.85}, {"member": "amorphous Ru₅₀Zr₅₀", "note": "In 2 of 6 places it took a host atom's site. Its record has doubts on 1 of 6 places.", "r²SCAN": 1.01, "PBEsol": 1.18, "RPBE": 1.0}], "agreement": {"margin": 0.05, "all methods": {"on_each_member's_sign": {"agree": 3, "disagree": 0}, "on_each_pair's_order": {"agree": 3, "disagree": 0}}, "PBEsol against r²SCAN": {"on_each_member's_sign": {"agree": 3, "disagree": 0}, "on_each_pair's_order": {"agree": 3, "disagree": 0}, "mean_difference": 0.0667, "mean_absolute_difference_as_percent_of_the_mean_size": 6.3, "mean_absolute_difference_in_changes_between_members_as_percent_of_their_mean_size": 50.0}, "RPBE against r²SCAN": {"on_each_member's_sign": {"agree": 3, "disagree": 0}, "on_each_pair's_order": {"agree": 3, "disagree": 0}, "mean_difference": -0.0567, "mean_absolute_difference_as_percent_of_the_mean_size": 5.4, "mean_absolute_difference_in_changes_between_members_as_percent_of_their_mean_size": 28.1}}}, {"quantity": "the mean energy at that hop's top, against the guest's element, in eV", "methods_and_checks": ["Plane-wave PAW DFT, on paths that a learned potential proposed, in cells of 100 to 120 atoms that learned potentials quenched. The other methods are single points on them, and PBEsol's and RPBE's are scaled to their own volumes. This missed its check. In 16 scored cases in glasses of metals alone, the main method's mean barrier was on average 48% from the measured activation energy of diffusion (Hahn et al., 1987; Dörner and Mehrer, 1991; Sharma et al., 1994; Faupel et al., 2003; Rigoni et al., 2024), and too low in all, where our mark was 20%. So these single hops' barriers and rates shouldn't be taken for those of long-range diffusion. Changes between guests in one glass were off by a mean of 0.18 eV, or 65% of their measured size, and 8 of the 8 over 0.3 eV had the right sign. Ag's mean barrier in CuZr was 32% over a doubtful measurement that we had set aside beforehand. No solution energy was checked. Sites differ, so in nitrides and carbides a case's mean solution energy has a standard error of about 0.24 eV (34% of its typical size), and its mean barrier one of 0.23 eV (18%). In other hosts those are 0.16 eV (26%) and 0.18 eV (16%)."], "members": [{"member": "amorphous Ni₅₀Zr₅₀", "note": "In 4 of 6 places it took a host atom's site.", "r²SCAN": 2.43, "PBEsol": 2.34, "RPBE": 2.29}, {"member": "amorphous Cu₅₀Zr₅₀", "note": "In 2 of 6 places it took a host atom's site. Its record has doubts on 1 of 6 places.", "r²SCAN": 2.16, "PBEsol": 2.12, "RPBE": 2.0}, {"member": "amorphous Ru₅₀Zr₅₀", "note": "In 2 of 6 places it took a host atom's site. Its record has doubts on 1 of 6 places.", "r²SCAN": 2.14, "PBEsol": 2.14, "RPBE": 2.0}], "agreement": {"margin": 0.05, "all methods": {"on_each_member's_sign": {"agree": 3, "disagree": 0}, "on_each_pair's_order": {"agree": 2, "disagree": 0, "too_close_to_tell": 1}}, "PBEsol against r²SCAN": {"on_each_member's_sign": {"agree": 3, "disagree": 0}, "on_each_pair's_order": {"agree": 2, "disagree": 0, "too_close_to_tell": 1}, "mean_difference": -0.0433, "mean_absolute_difference_as_percent_of_the_mean_size": 1.9, "mean_absolute_difference_in_changes_between_members_as_percent_of_their_mean_size": 31.0}, "RPBE against r²SCAN": {"on_each_member's_sign": {"agree": 3, "disagree": 0}, "on_each_pair's_order": {"agree": 2, "disagree": 0, "too_close_to_tell": 1}, "mean_difference": -0.147, "mean_absolute_difference_as_percent_of_the_mean_size": 6.5, "mean_absolute_difference_in_changes_between_members_as_percent_of_their_mean_size": 6.9}}}]}